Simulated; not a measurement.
{"formula": "SbAsP2", "space_group": "Cm", "property": "electric field gradients and quadrupole couplings", "method": {"name": "r²SCAN+rVV10", "program": "dft", "known_error": "In our tests on 74 crystals, 83 quadrupole couplings of various elements lay typically 10% from the measured ones, and within 25% four times in five, though small ones can be far off."}, "notes": ["The gradients are for atoms at rest. Vzz is the tensor's principal value of largest size. A coupling is the size of eQVzz/h, for the isotope's tabulated quadrupole moment Q (Stone, IAEA, INDC(NDS)-0833, 2021). A site's number counts its element's sites in the structure's order.", "Spin–orbit coupling is left out, which can move the gradients at and beside Sb. In our tests it moved some heavy elements' by next to nothing, and Bi's in Bi₂Se₃ by over half."], "caution": "The crystal's structure or ground state is in some doubt; see the notes after the results.", "structure": {"cell": {"a": 11.224, "b": 3.666, "c": 4.533, "beta": 91.51}, "sites": [["Sb", "2a", 0, 0, 0], ["As", "2a", 0.2317, 0, 0.1912], ["P", "2a", 0.5307, 0, 0.6198], ["P", "2a", 0.7229, 0, 0.5332]], "relaxed_in": "r²SCAN+rVV10", "starting_structure": "a calculated one from the Alexandria database"}, "values": {"sites": {"Sb": {"Vzz_1e21_V_per_m2": -19.3, "asymmetry": 0.11, "isotope": "121Sb", "quadrupole_coupling_size_MHz": 253, "highest_NQR_line_MHz": 75.7}, "As": {"Vzz_1e21_V_per_m2": -14.9, "asymmetry": 0.31, "Vzz_axis": "at 70° to its shortest bond (to P)", "isotope": "75As", "quadrupole_coupling_size_MHz": 112, "highest_NQR_line_MHz": 56.9}, "P1": {"Vzz_1e21_V_per_m2": -4.61, "asymmetry": 0.77}, "P2": {"Vzz_1e21_V_per_m2": -7.4, "asymmetry": 0.08}}}, "ground_state": {"method": "r²SCAN+rVV10", "program": "dft", "energy_above_hull_meV_per_atom": 69, "magnetic_order": "none"}, "notes_on_the_results": {"notes": ["By Löwdin's projections, As's p orbital along the axis of Vzz holds 1.27 electrons, and the two across it 0.98 each on average. These counts move charge from anions to cations, so they compare only between sites with like neighbours, and to about 0.03 electron. In our tests such counts followed large changes of a gradient, but not always those of about 10%.", "The remaining notes are on the crystal's structure and ground state.", "In r²SCAN+rVV10, a gap as narrow as this crystal's is often half the real one, or less."]}, "run_times": {"this_property": ["r²SCAN+rVV10 single point with electric field gradients (4 atoms, 400 k-points): 16 s on 4 vCPUs (AMD EPYC).", "r²SCAN+rVV10 single point (4 atoms, 400 k-points): 20 s on 4 vCPUs (AMD EPYC).", "Together these used 2.4 vCPU-minutes."]}}